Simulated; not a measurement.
{"formula": "Y6As2Te3Se", "space_group": "C2/m", "property": "relaxed structure and formation energy", "method": {"name": "r²SCAN+rVV10", "program": "dft"}, "notes": ["A learned potential took the relaxation's first steps, and DFT finished it. No distortion of lower symmetry was looked for, except any that an order of spins or orbitals brings, so the crystal may be unstable against one.", "The values with spin–orbit coupling rest on a further run, with no atom moved. All the others leave it out.", "The hull is built from a list of measured and predicted phases of these elements, in the same method. Most of those were relaxed by a learned potential and then loosely by DFT, which in a few left the potential's cell as it was.", "In our tests the cohesive energies of 22 transition metals missed by 0.4 eV per atom on average, and a compound carries its elements' errors in proportion.", "The states at the Fermi level are averaged over about 0.1 eV.", "A label such as Y1 counts that element's sites, in the structure's order.", "Our list of phases has no other structure of this formula, so none was compared."], "values": {"formation_energy_eV_per_atom": -1.791, "energy_above_hull_meV_per_atom": 17, "cohesive_energy_eV_per_atom": 5.32, "band_gap_eV": 0.0, "states_at_fermi_level_per_eV_per_atom": 0.35, "unenhanced_sommerfeld_coefficient_mJ_per_K2_per_mol_of_atoms": 0.83, "density_g_per_cm3": 5.97, "volume_Å3_per_atom": 26.54, "magnetic_order": "none", "formation_energy_with_spin_orbit_eV_per_atom": -1.787, "band_gap_with_spin_orbit_eV": 0.0, "states_at_fermi_level_with_spin_orbit_per_eV_per_atom": 0.35, "dimensions_of_bonding": 3, "is_polar": false, "nearest_neighbours_Å": {"Y–As": 2.82, "Y–Se": 2.87, "Y–Te": 3.11}, "neighbours": {"Y1": "2 As at 2.84 Å, 1 Se at 2.90 Å and 3 Te (1 at 3.11 and 2 at 3.13 Å) [YAs₂SeTe₃ octahedron, angles 84 to 95°]", "Y2": "3 As (1 at 2.84 and 2 at 2.85 Å) and 3 Te (1 at 3.13 and 2 at 3.14 Å) [YAs₃Te₃ octahedron, angles 83 to 94°]", "Y3": "1 As at 2.82 Å, 2 Se at 2.87 Å and 3 Te (2 at 3.11 and 1 at 3.13 Å) [YAsSe₂Te₃ octahedron, angles 84 to 94°]", "As": "6 Y (1 at 2.82, 3 at 2.84 and 2 at 2.85 Å)", "Te1 and Te2": "6 Y at 3.11 to 3.14 Å", "Se": "6 Y (4 at 2.87 and 2 at 2.90 Å)"}, "shortest_distances_of_other_pairs_Å": {"Y–Y": 3.86}, "lowest_mixture_of_other_formulas": [{"formula": "Y2AsTe", "space_group": "P6_3/mmc", "share_of_atoms": 0.667, "formation_energy_eV_per_atom": -1.787, "structure_is_by_analogy": true}, {"formula": "Y2TeSe", "space_group": "P6_3/mmc", "share_of_atoms": 0.333, "formation_energy_eV_per_atom": -1.85, "structure_is_by_analogy": true}], "energy_above_that_mixture_meV_per_atom": 17}, "structure": {"cell": {"a": 18.515, "b": 4.178, "c": 8.517, "beta": 104.82}, "sites": [["Y", "4i", 0.1621, 0, 0.6053], ["Y", "4i", 0.1745, 0, 0.0648], ["Y", "4i", 0.4907, 0, 0.2641], ["As", "4i", 0.3332, 0, 0.167], ["Te", "2a", 0, 0, 0], ["Te", "4i", 0.335, 0, 0.6665], ["Se", "2c", 0, 0, 0.5]], "relaxed_in": "r²SCAN+rVV10", "before_relaxation": {"source": "a calculated one from the Alexandria database", "space_group": "C2/m", "cell": {"a": 18.639, "b": 4.201, "c": 8.568, "beta": 104.97}, "sites": [["Y", "4i", 0.1624, 0, 0.6054], ["Y", "4i", 0.1746, 0, 0.0647], ["Y", "4i", 0.4906, 0, 0.2643], ["As", "4i", 0.3332, 0, 0.167], ["Te", "2a", 0, 0, 0], ["Te", "4i", 0.3351, 0, 0.6668], ["Se", "2c", 0, 0, 0.5]]}}, "notes_on_the_results": {"notes": ["Through its 2 As, 3 Te and 1 Se, Y1 shares edges with 12 Y, and corners with 6 Y (Y–As/Se/Te–Y 178 to 180°). Through its 3 As and 3 Te, Y2 shares edges with 12 Y, and corners with 6 Y (Y–As/Te–Y 178 to 180°). Through its 1 As, 3 Te and 2 Se, Y3 shares edges with 12 Y, and corners with 6 Y (Y–As/Se/Te–Y 179 to 180°).", "The formation energy is relative to hcp Y (ferromagnetic in r²SCAN+rVV10, unlike the real metal; the moments lower that metal by about 40 meV per Y atom), grey As, trigonal Te and trigonal Se.", "No lower state came from starting with parallel spins."], "on_the_method": {"known_error": "On compounds with a large volume per atom in our tests, it missed measured formation enthalpies by 0.06 eV per atom and volumes by 1.7% on average. Its competing phases and elements may have used any of our builds. Put on one zero, their energies agreed within 0.13 meV per atom in nine of ten, but about one magnetic run in fifty ended in another state."}}, "run_times": {"relaxation_and_ground_state": ["The learned potential PET-MAD, first guess at the structure, which DFT may not use (12 atoms): 12 s on 4 vCPUs (AMD EPYC).", "r²SCAN+rVV10 single point (12 atoms, 36 k-points, spin-polarised): 23 s on 4 vCPUs (AMD EPYC).", "r²SCAN+rVV10 single point, 4 runs (12 atoms): from 8 s (108 k-points, light settings) to 15 s (288 k-points) on 16 vCPUs (AMD EPYC), summing to 45 s.", "r²SCAN+rVV10 relaxation (12 atoms, 135 k-points, 5 steps): 19 s on 16 vCPUs (AMD EPYC).", "r²SCAN+rVV10 single point with band energies (12 atoms, 160 k-points, bands at 225 k-points): 23 s on 16 vCPUs (AMD EPYC).", "r²SCAN+rVV10 single point with density of states (12 atoms, 80 k-points, 640-point k-mesh for the density of states): 19 s on 16 vCPUs (AMD EPYC).", "r²SCAN+rVV10+SOC single point with density of states (12 atoms, 80 k-points, 640-point k-mesh for the density of states): 59 s on 16 vCPUs (AMD EPYC).", "Together these used 46 vCPU-minutes."]}}